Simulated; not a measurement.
{"formula": "RbMnF3", "space_group": "Pm-3m", "property": "relaxed structure and ground state", "method": {"name": "revPBE+D3", "program": "dft", "in_general": "The crystal is relaxed with density functional theory in a plane-wave PAW code, using revPBE+D3, with spin. That is revPBE, a GGA functional, with the D3(BJ) correction for dispersion forces. DFT starts from a learned potential's guess (PET-MAD or PET-OMat) where that lies near the starting structure, and from the starting structure too where the guess goes far. A few collinear magnetic orders are tried wherever a moment survives, and the relaxation keeps the starting symmetry unless such an order lowers it. All this is at 0 K, for perfectly ordered crystals, without zero-point energy, spin–orbit coupling or a Hubbard U."}, "structure": {"cell": {"a": 4.316}, "sites": [["Rb", "1a", 0, 0, 0], ["Mn", "1b", 0.5, 0.5, 0.5], ["F", "3c", 0, 0.5, 0.5]], "relaxed_in": "revPBE+D3", "starting_structure": "a calculated one from the Materials Project", "before_relaxation": {"space_group": "Pm-3m", "cell": {"a": 4.232}, "sites": [["Rb", "1a", 0, 0, 0], ["Mn", "1b", 0.5, 0.5, 0.5], ["F", "3c", 0, 0.5, 0.5]]}}, "values": {"volume_Å3_per_atom": 16.08, "density_g_per_cm3": 4.08, "formation_energy_eV_per_atom": -2.55, "band_gap_eV": 3.09, "least_direct_gap_eV": 3.22, "magnetic_order": "antiferromagnetic", "net_spin_moment_μB_per_formula_unit": 0.0, "largest_atomic_spin_moment_μB": 4.2}, "notes_on_the_results": {"notes": ["Relaxed RbMnF₃: space group Pm-3m, 5 atoms in the primitive cell, 16.08 Å³ per atom, 4.08 g/cm³", "Neighbours: Rb has 12 F at 3.05 Å [RbF₁₂ cuboctahedron]. Mn has 6 F at 2.16 Å [MnF₆ octahedron]. F has 2 Mn at 2.16 Å (180° apart) and 4 Rb at 3.05 Å. The shortest Rb–Mn distance is 3.74 Å.", "Formation energy: −2.550 eV per atom, from bcc Rb (space group Im-3m), antiferromagnetic γ-Mn (space group I4/mmm, not its usual form) and F₂ molecules.", "Magnetism: antiferromagnetic, with no net moment. Spins are opposed in all of the Mn–Mn pairs at 4.32 Å and in none at 6.10 Å. The spins form alternating (111) layers, 2.5 Å apart. The pairs that F bridges at over 140° are Mn–F–Mn at 4.32 Å (180°), all opposed. The moments within atomic spheres, whose radii are about 0.4 of each atom's shortest bond and so grow with it, are Mn ±4.20 μB.", "This is the lowest state found from four collinear starts. On the structure relaxed from parallel spins, rougher runs with fewer k-points give the states these energies in meV per Mn, by the share of Mn–Mn pairs that are opposed: this order (all at 4.32 Å), −56; 2/3 at 4.32 Å, −39; 1/3 at 4.32 Å, −20; parallel, 0. With the full k-points, and relaxed only where that promised a gain, this state lies 55 meV per Mn below parallel spins. This order promised next to none, so its structure is the one to which the parallel start relaxed.", "Band gap (revPBE+D3): 3.09 eV, indirect. The least direct gap is 3.22 eV. That is in the zone of the magnetic cell, which is twice as large as the crystal's primitive cell and folds its bands."]}, "run_times": {"this_calculation": ["revPBE+D3 single point, 9 runs (spin-polarised): from 1 s (5 atoms, 5×5×5 k-mesh, light settings) to 6 s (10 atoms, 6×6×6 k-mesh) on 4 vCPUs (AMD EPYC), summing to 23 s.", "revPBE+D3 relaxation (5 atoms, 108 k-points, spin-polarised, 5 steps): 5 s on 4 vCPUs (AMD EPYC).", "revPBE+D3 single point with band energies, 2 runs (10 atoms, 6×6×6 k-mesh, spin-polarised): 8 s (bands at 13 k-points) and 9 s (bands at 32 k-points) on 4 vCPUs (AMD EPYC).", "s-dftd3, D3 dispersion energies at several volumes (5 atoms): 1 s on 4 vCPUs (AMD EPYC).", "Together these used 3.1 vCPU-minutes."]}}